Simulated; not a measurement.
{"formula": "BaCuSbSe3", "space_group": "Pbam", "property": "relaxed structure and formation energy", "method": {"name": "r²SCAN+rVV10", "program": "dft"}, "notes": ["A learned potential took the relaxation's first steps, and DFT finished it. No distortion of lower symmetry was looked for, except any that an order of spins or orbitals brings, so the crystal may be unstable against one.", "The values with spin–orbit coupling rest on a further run, with no atom moved. All the others leave it out.", "The hull is built from a list of measured and predicted phases of these elements, in the same method. Most of those were relaxed by a learned potential and then loosely by DFT, which in a few left the potential's cell as it was.", "In our tests the cohesive energies of 22 transition metals missed by 0.4 eV per atom on average, and a compound carries its elements' errors in proportion.", "A label such as Ba1 counts that element's sites, in the structure's order.", "The formation energy is relative to bcc Ba, fcc Cu, rhombohedral Sb and trigonal Se.", "Our list of phases has no other structure of this formula, so none was compared.", "r²SCAN+rVV10 puts Cu's and Ag's filled d levels too high, so such a compound's gap is typically 0.6 to 1.1 eV too narrow, and can close."], "values": {"formation_energy_eV_per_atom": -1.0, "energy_above_hull_meV_per_atom": 0, "cohesive_energy_eV_per_atom": 3.88, "band_gap_eV": 0.91, "gap_is_direct": true, "least_direct_gap_eV": 0.91, "density_g_per_cm3": 5.54, "volume_Å3_per_atom": 27.96, "magnetic_order": "none", "formation_energy_with_spin_orbit_eV_per_atom": -0.997, "band_gap_with_spin_orbit_eV": 0.9, "least_direct_gap_with_spin_orbit_eV": 0.9, "dimensions_of_bonding": 3, "is_polar": false, "nearest_neighbours_Å": {"Cu–Se": 2.43, "Sb–Se": 2.59, "Ba–Se": 3.2}, "neighbours": {"Ba1": "8 Se at 3.20 to 3.47 Å", "Ba2": "8 Se at 3.22 to 3.57 Å and 2 Cu at 3.39 Å", "Cu": "4 Se at 2.43 to 2.50 Å [CuSe₄ tetrahedron, angles 101 to 125°]", "Sb1 and Sb2": "3 Se at 2.59 to 2.63 Å [SbSe₃ trigonal pyramid]", "Se1 and Se2": "2 Cu at 2.43 to 2.45 Å, 1 Sb at 2.59 to 2.63 Å and 2 Ba at 3.20 to 3.57 Å", "Se3 and Se4": "1 Cu at 2.48 to 2.50 Å, 1 Sb at 2.59 to 2.61 Å (Cu–Se–Sb 85 to 98°) and 3 Ba at 3.22 to 3.49 Å"}, "shortest_distances_of_other_pairs_Å": {"Cu–Sb": 3.45, "Ba–Sb": 3.94}, "lowest_mixture_of_other_formulas": [{"formula": "BaSb2Se4", "space_group": "P2_1/c", "share_of_atoms": 0.583, "formation_energy_eV_per_atom": -0.944, "structure_is_from": "the Materials Project"}, {"formula": "BaCu2Se2", "space_group": "Pnma", "share_of_atoms": 0.417, "formation_energy_eV_per_atom": -1.062, "structure_is_from": "the Materials Project"}], "energy_above_that_mixture_meV_per_atom": -6}, "structure": {"cell": {"a": 12.059, "b": 12.92, "c": 8.613}, "sites": [["Ba", "4g", 0.006, 0.1648, 0], ["Ba", "4h", 0.1663, 0.5172, 0.5], ["Cu", "8i", 0.2302, 0.3275, 0.243], ["Sb", "4g", 0.1976, 0.5372, 0], ["Sb", "4h", -0.0027, 0.218, 0.5], ["Se", "4g", 0.2376, 0.7374, 0], ["Se", "4h", 0.2166, 0.7635, 0.5], ["Se", "8i", 0.027, 0.3491, 0.274], ["Se", "8i", 0.1617, 0.9919, 0.217]], "relaxed_in": "r²SCAN+rVV10", "before_relaxation": {"source": "a guess, made by putting other elements into another crystal's structure, and relaxing or resizing it with learned potentials", "space_group": "Pbam", "cell": {"a": 12.195, "b": 12.984, "c": 8.719}, "sites": [["Ba", "4g", 0.0086, 0.1677, 0], ["Ba", "4h", 0.1696, 0.5198, 0.5], ["Cu", "8i", 0.2328, 0.3288, 0.2426], ["Sb", "4g", 0.1995, 0.538, 0], ["Sb", "4h", 0.0036, 0.2198, 0.5], ["Se", "4g", 0.2348, 0.7378, 0], ["Se", "4h", 0.2091, 0.7677, 0.5], ["Se", "8i", 0.0324, 0.3502, 0.2767], ["Se", "8i", 0.1616, 0.9925, 0.2141]]}}, "notes_on_the_results": {"notes": ["Through its 8 Se, Ba1 shares faces with 1 Ba and 1 Sb, edges with 4 Cu and 1 Sb, and corners with 10 Ba, 2 Cu and 3 Sb. Through its 8 Se, Ba2 shares faces with 1 Ba, 2 Cu and 1 Sb, an edge with 1 Sb, and corners with 10 Ba, 4 Cu and 3 Sb. Through its 4 Se, Cu shares a face with 1 Ba, edges with 2 Ba, and corners with 3 Ba, 2 Cu (Cu–Se–Cu 119 to 129°) and 4 Sb. Through its 3 Se, each Sb shares a face with 1 Ba, an edge with 1 Ba, and corners with 3 Ba and 4 Cu.", "The relaxed crystal is itself among the listed phases, one built by analogy with a form of BaCuSbS₃.", "No moments survive from a start with parallel spins.", "The band gap is direct, at Γ."], "on_the_method": {"known_error": "On compounds with a large volume per atom in our tests, it missed measured formation enthalpies by 0.06 eV per atom and volumes by 1.7% on average. Its competing phases and elements may have used any of our builds. Put on one zero, their energies agreed within 0.13 meV per atom in nine of ten, but about one magnetic run in fifty ended in another state."}}, "run_times": {"relaxation_and_ground_state": ["The learned potential PET-MAD, first guess at the structure, which DFT may not use (48 atoms): 14 s on 4 vCPUs (Intel Xeon).", "r²SCAN+rVV10 single point, 4 runs (48 atoms): from 26 s (12 k-points) to 74 s (64 k-points) on 16 vCPUs (Intel Xeon), summing to 3.2 min.", "r²SCAN+rVV10 relaxation, 2 runs (48 atoms): 39 s (16 k-points, 2 steps) and 68 s (12 k-points, 6 steps) on 16 vCPUs (Intel Xeon).", "r²SCAN+rVV10 single point with band energies, 2 runs (48 atoms, 24 k-points): 46 s (bands at 4 k-points) and 2.6 min (bands at 54 k-points) on 16 vCPUs (Intel Xeon).", "r²SCAN+rVV10+SOC single point with band energies (48 atoms, 12 k-points, bands at 12 k-points): 4.1 min on 16 vCPUs (Intel Xeon).", "Together these used 3.4 vCPU-hours."]}}